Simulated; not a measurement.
{"formula": "Nb2O5", "space_group": "I4/mmm", "property": "vacancy", "of": {"defect": "Nb vacancy", "site": ["Nb", "8i", 0.4003, 0, 0], "charge": 0}, "method": {"name": "r²SCAN supercell, relaxed in a fixed cell", "program": "dft", "known_error": "In 25 pure metals the vacancy's energy was 0.3 eV from the measured one on average and up to 1.1 eV off, and five vacancies other than O's in compounds with a gap were 0.2 to 1.1 eV too low; no alloy or metallic compound was checked, and of magnetic compounds only two oxides, whose O vacancies were 0.3 and 0.9 eV too high."}, "notes": ["Those differ slightly, which adds to the error of any difference between the runs, and can by itself fail a check.", "It is in a supercell of 168 atoms that repeats every 11.4 Å.", "In the compound the chemical potential of Nb is at most its element's, and wherever it is lower, the vacancy costs less by as much.", "Only the neutral defect was calculated, though in a crystal with a gap a charged one may cost less.", "An element's sites are numbered in the order in which the structure lists them.", "The remaining notes are on the crystal's structure and ground state.", "A real form can lie above another if it is made at high pressure or temperature. DFT can also misrank two forms, as r²SCAN puts rutile above anatase, and hcp Co above bcc.", "The gap in r²SCAN is typically 20 to 30% too narrow, by our tests."], "caution": "Some of these results are doubtful; see the notes after them.", "structure": {"cell": {"a": 20.457, "c": 3.802}, "sites": [["Nb", "8i", 0.1313, 0, 0], ["Nb", "8i", 0.4003, 0, 0], ["Nb", "16l", 0.1351, 0.2662, 0], ["O", "8h", 0.0698, 0.0698, 0], ["O", "8h", 0.2061, 0.2061, 0], ["O", "8j", 0.0665, 0.5, 0], ["O", "8j", 0.3554, 0.5, 0], ["O", "16l", 0.0693, 0.2099, 0], ["O", "16l", 0.0687, 0.3475, 0], ["O", "16l", 0.2104, 0.3513, 0]], "relaxed_in": "r²SCAN", "starting_structure": "a calculated one from the Materials Project"}, "values": {"formation_energy_with_its_atom_put_in_its_element_eV": 11.07, "the_same_with_no_atom_moved_eV": 17.38, "element_as": "bcc Nb (space group Im-3m)", "change_of_net_moment_muB": 3.0}, "ground_state": {"method": "r²SCAN", "program": "dft", "energy_above_hull_meV_per_atom": 16, "magnetic_order": "none"}, "notes_on_the_results": {"notes": ["Of the sites that DFT relaxed, the cheapest is Nb2.", "Relaxing moves the nearest atoms: 4 O by between 0.50 Å inwards and 0.16 Å outwards. The distances that shorten by 0.4 Å or more, to under 3.6 Å, are 1 O–O from 2.81 to 1.20 Å and 2 O–O from 3.99 to 3.40 Å.", "The crystal's gap in r²SCAN is 1.98 eV, and the vacancy leaves 1.0 holes in the valence band or near it. Electrons or holes crowd the band of so small a cell, and an estimate of that, 0.08 eV, has been taken off the energy.", "Many real oxides, nitrides and halides trap a hole on one or two anions beside a cation's vacancy, and a functional without exact exchange tends to spread it. So such a vacancy's empty levels may lie much deeper in the gap, and nothing here shows that it is a shallow acceptor.", "A learned potential (PET-OMat) finds the crystal itself ready to distort, which may be its own error, so DFT started from the undistorted crystal. There was no general search for other minima, and one may be lower. Five further starting structures for DFT, on one of the sites, had a new bond or two between the vacancy's anions. Those gave no clearly lower form. Also relaxed: Nb2 from a starting structure with bonded anions, 0.47 eV higher (its largest move is O's 1.58 Å and its shortest new contact is O–O at 1.19 Å); Nb2 from a starting structure with bonded anions, 2.38 eV higher (its largest move is O's 2.23 Å and its shortest new contact is O–O at 1.40 Å); Nb3, 3.02 eV higher (its largest move is O's 1.78 Å and its shortest new contact is O–O at 1.18 Å); Nb2 from a starting structure with bonded anions, 8.09 eV higher; Nb1, 8.51 eV higher; Nb2 from a starting structure with bonded anions, 9.25 eV higher.", "The remaining notes are on the crystal's structure and ground state.", "The crystal lies 16 meV per atom above another structure of this formula, a measured one (COD 1528678) in space group C2/c."]}, "run_times": {"this_property": ["Choice of a supercell: 2 s on 16 vCPUs (AMD EPYC).", "The learned potential PET-OMat, relaxations of a supercell with a vacancy (167 atoms, 3 defect positions): 6.0 min on 16 vCPUs (AMD EPYC).", "r²SCAN relaxation in a fixed cell, 17 runs (3 k-points): from 82 s (168 atoms, 7 steps) to 11 min (167 atoms, spin-polarised, 20 steps) on 16 vCPUs (AMD EPYC), summing to 71 min.", "r²SCAN single point, 23 runs: from 15 s (56 atoms, 9 k-points) to 9.2 min (167 atoms, 3×3×3 k-mesh, spin-polarised) on 16 vCPUs (AMD EPYC), summing to 56 min.", "r²SCAN single point, 2 runs (167 atoms, 3 k-points, spin-polarised): 17 to 23 min each on 16 vCPUs (AMD EPYC).", "Together these used 46 vCPU-hours.", "Its runs, timed or not, include those on the perfect crystal, but not any shared ones behind its element's energy."]}}